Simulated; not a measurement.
{"formula": "BaLa2Ti3O10", "space_group": "Cmcm", "property": "Pockels effect", "method": {"name": "the symmetry of the structure as r²SCAN relaxed it, within 0.03 Å", "program": "dft", "known_error": "It is exact for that structure, but the relaxation can lose a weak distortion, and can't find one that the starting structure's symmetry forbids."}, "notes": ["The remaining notes are on the crystal's structure and ground state.", "The gap in r²SCAN is typically 20 to 30% too narrow, by our tests."], "values": {"largest_r_pm_per_V": 0.0, "largest_n3r_pm_per_V": 0.0, "largest_n3r_over_the_permittivity_along_the_field_pm_per_V": 0.0}, "structure": {"cell": {"a": 3.914, "b": 28.37, "c": 7.679}, "sites": [["Ba", "4c", 0, 0.2589, 0.25], ["La", "4c", 0, 0.4266, 0.25], ["La", "4c", 0, 0.579, 0.25], ["Ti", "4a", 0, 0, 0], ["Ti", "8f", 0, 0.1473, 0.5039], ["O", "4b", 0, 0.5, 0], ["O", "4c", 0, 0.1456, 0.25], ["O", "4c", 0, 0.875, 0.25], ["O", "4c", 0, 0.9865, 0.25], ["O", "8f", 0, 0.0669, 0.0424], ["O", "8f", 0, 0.2081, 0.5433], ["O", "8f", 0, 0.367, 0.0064]], "relaxed_in": "r²SCAN", "starting_structure": "a calculated one from the Materials Project"}, "ground_state": {"method": "r²SCAN", "program": "dft", "energy_above_hull_meV_per_atom": 0, "magnetic_order": "none"}, "notes_on_the_results": {"notes": ["It is zero, since the crystal has an inversion centre.", "The remaining notes are on the crystal's structure and ground state.", "The crystal's relaxation began in space group Cmc2_1 with 32 atoms in the primitive cell, and ended within 0.03 Å of the higher symmetry of space group Cmcm."]}}